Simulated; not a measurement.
{"formula": "HfCo6Ga5", "space_group": "Cmmm", "property": "magnetic ground state among collinear orders", "method": {"name": "r²SCAN", "program": "dft", "known_error": "On metals of V to Ni other than oxides and halides in our tests, it told rightly whether a magnet has a net moment or is an antiferromagnet in 82 of 96, made strong magnets' net moments 14% too large on average, and gave moments to 13 of 22 that have no magnetic order. Its competing phases and elements may have used any of our builds. Put on one zero, their energies agreed within 0.13 meV per atom in nine of ten, but about one magnetic run in fifty ended in another state."}, "notes": ["The moments are spins alone, and a site's is that within a sphere whose radius is about 0.4 of its atom's shortest bond.", "A label such as Co1 counts that element's sites, in the structure's order.", "The values with spin–orbit coupling rest on a further run, with no atom moved and the spins started along c. All the others leave it out.", "r²SCAN puts the magnetic metals Cr, Fe and Co too low in energy beside many of their compounds, so one that has been made can seem unstable, most of all where that element is among its competing phases.", "Plain r²SCAN's moments in the antiferromagnetic metals that we tested were about right where the measured ones are large, but 1 to 2 μB too high where those are about 2 μB or less. Plain r²SCAN also gives moments, small or large, to many metals that have no magnetic order."], "caution": "Some of these results are doubtful; see the notes after them.", "values": {"magnetic_order": "antiferromagnetic", "kind_of_order_is_decided_in_this_method": true, "net_moment_μB_per_formula_unit": 0.0, "site_moments_μB": {"Co1": [0.88, -0.88], "Co2": [0.91, -0.91]}, "with_spin_orbit": {"sizes_of_spin_moments_μB": {"Co": 0.88}}, "without_it_on_the_same_k_points": {"sizes_of_spin_moments_μB": {"Co": 0.89}}, "list_of_orders": [{"order": "the ground state's order (spins opposed in all of the Co1–Co1 pairs at 2.73 Å, 1/3 of the Co2–Co2 pairs at 2.83 Å, all at 2.98 Å and 2/3 of the Co1–Co2 pairs at 4.05 Å)", "energy_meV_per_magnetic_atom": -26}, {"order": "spins opposed in none of the Co1–Co1 pairs at 2.73 Å, 1/3 of the Co2–Co2 pairs at 2.83 Å, none at 2.98 Å and 2/3 of the Co1–Co2 pairs at 4.05 Å", "energy_meV_per_magnetic_atom": -17.5}, {"order": "spins opposed in all of the Co1–Co1 pairs at 2.73 Å, 1/3 of the Co2–Co2 pairs at 2.83 Å, none at 2.98 Å and 2/3 of the Co1–Co2 pairs at 4.05 Å", "energy_meV_per_magnetic_atom": -3.3}, {"order": "parallel spins (0.7 μB on Co)", "energy_meV_per_magnetic_atom": 0}]}, "structure": {"cell": {"a": 4.155, "b": 12.476, "c": 5.714}, "sites": [["Hf", "2a", 0, 0, 0], ["Co", "4l", 0, 0.5, 0.2647], ["Co", "8n", 0, 0.1707, 0.2562], ["Ga", "2d", 0, 0, 0.5], ["Ga", "4i", 0, 0.3345, 0], ["Ga", "4j", 0, 0.3344, 0.5]], "relaxed_in": "r²SCAN", "starting_structure": "a calculated one from the Alexandria database"}, "ground_state": {"method": "r²SCAN", "program": "dft", "energy_above_hull_meV_per_atom": 22}, "notes_on_the_results": {"notes": ["By their coarse meshes of k-points, the list's energies can be several meV off.", "Spins are opposed in all of the Co1–Co1 pairs at 2.69 Å and in all of the Co2–Co2 pairs at 2.79 Å. The spins form alternating (001) layers, 2.7 to 3.0 Å apart.", "This is the lowest state found from 35 collinear starts. The list's distances and energies, per Co, are from rougher runs with fewer k-points, on the structure relaxed from parallel spins. With the two compared states relaxed and with the full k-points, this state lies 32 meV per Co below parallel spins. The list leaves out further states, from +1.1 up."]}}